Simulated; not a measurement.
{"material": "amorphous Ta₈₂La₁₈ oxide", "family": "optical oxide films and glasses", "design": {"base": "Ta", "second": "La", "second_percent": 18, "third": null, "third_percent": 0, "fourth": null, "fourth_percent": 0}, "nominal_atomic_percent": {"La": 5.42, "O": 69.88, "Ta": 24.7}, "method": "One cell of this glass, which learned potentials quenched from the melt and DFT then relaxed. One cell's values scatter about the glass's. Springs kept the hot anions from pairing. So fast a quench leaves more disorder than a real glass has, and the composition may really crystallise or unmix. VASP then calculated the cells in r²SCAN+rVV10 at one k-point, without spin. A cell counts as relaxed if no force is over 0.15 eV/Å. A learned potential proposes how the ions follow a strain or a field, and directions in which it slides are pinned. That can leave one cell's modulus a fifth too high. The moduli are Voigt's averages, an upper bound. Neighbours are counted within 1.32 times the cation's usual distance to its three nearest anions, and their means are over the cations. The mean bond length averages each kind of bond's median. The formation energy is from the elements' crystals and molecules, whose runs had their own cutoff and k-meshes, with no correction. The electrons' responses are plain r²SCAN's. The spectrum is of independent electrons on a finer mesh, with the empty bands raised by HSE06's shift. Tauc's line is fitted where α is 30,000 to 200,000 per cm, and no gap is given where it ends well below the cells' lowest transitions. The index is at 633 nm, from ε∞ in a finite field, with that spectrum's dispersion.", "check_against_measurements": {"summary": "Against measurements on dense films and bulk glasses of oxides and oxynitrides, this method's mean error, and its root-mean-square error in a change, were: density 1% low and 5% (45 cases); Young's modulus 18% low and 21% (29 cases); index 1% high and 3% (34 cases); dielectric constant κ 3% low and 37% (76 cases); Tauc gap 13% low and 23% (31 cases, and 1 with no value). Over amorphous materials of all sorts, they were 1% high and 2% for 50 bond lengths, and 1% high and 13% for 53 coordination numbers. No formation energy or thermal conductivity was compared.", "properties": {"density": {"bar": "met", "least_change_taken_as_resolved": "12%"}, "Young's modulus": {"bar": "missed, with an error in a change of 21% (23% among films), against a bar of 11% and 64% for predicting no change", "least_change_taken_as_resolved": "26%"}, "refractive index": {"bar": "missed, with an error in a change of 4.1% among films, against a bar of 3.5% and 19% for predicting no change", "least_change_taken_as_resolved": "7%"}, "dielectric constant κ": {"bar": "missed, with an error in a change of 37% (45% among films), against a bar of 15% and 90% for predicting no change", "least_change_taken_as_resolved": "57%"}, "Tauc gap": {"bar": "missed, with an error in a change of 23%, against a bar of 9% and 39% for predicting no change", "least_change_taken_as_resolved": "26%"}, "mean bond length": {"bar": "missed, with an error in a change of 2.7% among films, against a bar of 2% and 22% for predicting no change", "least_change_taken_as_resolved": "4%"}, "mean coordination number": {"bar": "missed, with an error in a change of 13% (15% among films), against a bar of 10% and 69% for predicting no change", "least_change_taken_as_resolved": "17%"}}}, "atoms_in_the_cell": {"La": 5, "O": 70, "Ta": 25}, "density_g_per_cm3": 7.485, "youngs_modulus_gpa": 79.81, "mean_coordination": 5.9, "mean_bond_length_angstrom": 2.077, "formation_energy_ev_per_atom": -3.161, "bulk_modulus_gpa": 60.999, "shear_modulus_gpa": 31.129, "failures": [], "structure_from_the_learned_potential": {"cubic_cell_side_angstrom": 11.286, "positions_angstrom": {"La": [[5.447, 11.053, 3.718], [5.79, 6.125, 2.394], [7.854, 2.506, 6.048], [3.333, 2.743, 2.259], [8.485, 0.769, 10.552]], "O": [[1.199, 0.569, 9.674], [4.235, 7.782, 2.301], [9.837, 4.063, 4.731], [5.927, 9.561, 8.713], [5.704, 8.001, 10.728], [10.13, 7.818, 7.568], [1.57, 0.335, 6.04], [5.785, 9.58, 5.936], [0.703, 3.894, 9.665], [0.281, 0.082, 3.58], [3.297, 3.296, 4.689], [7.269, 9.978, 2.765], [10.344, 7.499, 10.869], [8.232, 7.948, 9.248], [2.929, 0.817, 3.892], [10.499, 2.231, 10.645], [3.713, 10.841, 9.868], [3.569, 9.698, 4.679], [10.887, 5.183, 0.75], [5.269, 1.228, 8.614], [9.716, 1.329, 5.401], [4.269, 10.091, 1.273], [4.638, 0.918, 5.934], [6.629, 5.681, 9.2], [1.593, 6.362, 9.771], [7.052, 1.795, 3.976], [3.084, 8.64, 10.793], [8.196, 2.924, 9.22], [0.923, 8.955, 5.213], [7.542, 7.176, 3.809], [1.069, 5.588, 7.1], [3.412, 7.239, 5.056], [1.845, 6.889, 1.215], [7.221, 0.426, 6.931], [1.014, 9.969, 0.31], [9.254, 4.989, 10.148], [7.609, 5.207, 5.884], [5.299, 5.273, 4.699], [0.811, 2.728, 6.027], [3.098, 2.48, 7.504], [1.24, 1.276, 1.147], [2.004, 3.834, 0.616], [5.389, 3.921, 1.916], [7.713, 2.744, 0.645], [3.448, 5.229, 2.825], [6.489, 10.961, 11.078], [10.249, 9.255, 2.274], [5.824, 3.63, 7.31], [0.806, 9.029, 8.925], [10.532, 10.323, 6.761], [3.668, 10.086, 7.302], [3.685, 4.723, 9.112], [7.612, 4.369, 3.231], [9.545, 6.182, 2.537], [10.29, 1.75, 8.105], [9.778, 0.38, 1.183], [3.092, 2.238, 10.295], [5.641, 3.367, 10.317], [9.654, 10.228, 9.71], [5.337, 1.445, 2.096], [10.098, 4.269, 7.403], [5.722, 7.192, 7.192], [1.285, 5.103, 4.545], [10.182, 6.618, 5.222], [7.478, 5.443, 0.564], [9.162, 9.088, 4.721], [1.808, 9.585, 2.631], [3.252, 7.602, 7.787], [8.192, 7.842, 1.163], [3.733, 5.207, 6.631]], "Ta": [[8.726, 5.592, 4.23], [2.87, 8.548, 1.428], [0.063, 4.445, 5.848], [2.955, 1.807, 5.772], [5.774, 5.306, 6.519], [1.839, 10.467, 4.369], [4.17, 8.636, 6.267], [5.049, 9.906, 10.844], [7.279, 4.22, 10.336], [10.208, 8.569, 9.315], [10.488, 8.492, 5.839], [2.566, 5.939, 8.153], [10.942, 0.852, 6.6], [1.921, 10.101, 9.963], [1.147, 2.143, 10.788], [5.574, 11.08, 7.416], [11.226, 10.808, 1.799], [8.493, 8.68, 2.886], [3.173, 5.421, 4.622], [10.157, 3.557, 9.14], [6.479, 7.646, 9.046], [9.244, 6.292, 0.65], [4.276, 2.854, 9.027], [6.767, 2.731, 2.306], [1.276, 5.485, 0.119]]}}, "structure_relaxed_by_dft": {"cubic_cell_side_angstrom": 11.203, "positions_angstrom": {"La": [[5.431, 11.002, 3.73], [5.757, 6.11, 2.342], [7.853, 2.534, 6.098], [3.332, 2.709, 2.212], [8.431, 0.749, 10.395]], "O": [[1.215, 0.559, 9.529], [4.146, 7.708, 2.29], [9.702, 3.976, 4.645], [5.903, 9.495, 8.704], [5.658, 7.884, 10.696], [9.976, 7.683, 7.529], [1.578, 0.292, 6.005], [5.748, 9.553, 5.943], [0.718, 3.885, 9.564], [0.266, 0.073, 3.552], [3.301, 3.287, 4.654], [7.273, 9.949, 2.806], [10.339, 7.451, 10.859], [8.195, 7.842, 9.323], [2.912, 0.822, 3.862], [10.419, 2.211, 10.508], [3.744, 10.807, 9.858], [3.571, 9.638, 4.652], [10.721, 5.082, 0.818], [5.246, 1.238, 8.614], [9.603, 1.252, 5.301], [4.225, 10.015, 1.299], [4.612, 0.925, 5.945], [6.567, 5.607, 9.005], [1.445, 6.364, 9.689], [6.98, 1.861, 4.004], [3.1, 8.547, 10.654], [8.12, 2.913, 9.086], [1.004, 8.823, 5.207], [7.429, 7.136, 3.818], [1.035, 5.545, 7.011], [3.361, 7.197, 5.058], [1.78, 6.822, 1.197], [7.229, 0.433, 6.997], [1.062, 9.879, 0.229], [9.192, 4.992, 10.037], [7.54, 5.161, 5.864], [5.264, 5.248, 4.696], [0.78, 2.683, 5.914], [3.027, 2.488, 7.469], [1.232, 1.216, 1.116], [1.907, 3.779, 0.639], [5.373, 3.888, 1.901], [7.686, 2.752, 0.59], [3.441, 5.193, 2.77], [6.515, 10.848, 11.08], [10.189, 9.176, 2.192], [5.725, 3.586, 7.328], [0.817, 8.929, 8.765], [10.485, 10.207, 6.693], [3.596, 10.016, 7.336], [3.607, 4.726, 9.124], [7.593, 4.392, 3.129], [9.478, 6.315, 2.556], [10.174, 1.744, 7.981], [9.718, 0.386, 1.123], [3.085, 2.224, 10.247], [5.557, 3.399, 10.292], [9.611, 10.141, 9.584], [5.346, 1.419, 2.056], [9.987, 4.228, 7.29], [5.656, 7.199, 7.138], [1.284, 5.035, 4.43], [10.175, 6.433, 5.233], [7.394, 5.436, 0.512], [9.172, 8.913, 4.685], [1.762, 9.513, 2.589], [3.206, 7.555, 7.777], [8.041, 7.813, 1.133], [3.695, 5.175, 6.614]], "Ta": [[8.642, 5.59, 4.222], [2.808, 8.47, 1.368], [0.019, 4.464, 5.713], [2.911, 1.801, 5.73], [5.712, 5.284, 6.544], [1.829, 10.366, 4.33], [4.12, 8.576, 6.266], [5.054, 9.819, 10.811], [7.219, 4.182, 10.241], [10.175, 8.471, 9.253], [10.478, 8.413, 5.856], [2.489, 5.899, 8.127], [10.866, 0.865, 6.49], [1.979, 10.01, 9.779], [1.151, 2.113, 10.68], [5.555, 11.013, 7.393], [11.181, 10.745, 1.741], [8.464, 8.605, 2.853], [3.179, 5.378, 4.576], [10.078, 3.564, 9.04], [6.438, 7.581, 9.014], [9.156, 6.29, 0.645], [4.25, 2.861, 8.945], [6.762, 2.72, 2.285], [1.172, 5.425, 0.11]]}}, "run_times": ["melt and quench on the learned potential PET-MAD-S 1.6 (with VASP's single points, to correct its pressure), 6 runs (99 to 100 atoms): 5,688 to 19,646 s each on 4 vCPUs (AMD EPYC, Intel Xeon).", "r²SCAN+rVV10 relaxation in VASP, 6 runs (99 to 100 atoms): 808 to 6,715 s each on 16 vCPUs (AMD EPYC, Intel Xeon).", "r²SCAN response to a field in VASP, 4 runs (99 to 100 atoms): 1,628 to 3,655 s each on 16 vCPUs (AMD EPYC, Intel Xeon).", "r²SCAN+rVV10 force constants in VASP, 4 runs (99 to 100 atoms): 918 to 1,286 s each on 16 vCPUs (AMD EPYC).", "r²SCAN+rVV10 elastic constants in VASP, 6 runs (99 to 100 atoms): 1,103 to 1,906 s each on 16 vCPUs (AMD EPYC, Intel Xeon).", "HSE06 levels in VASP, 4 runs (99 to 100 atoms): 325 to 589 s each on 16 vCPUs (AMD EPYC, Intel Xeon).", "r²SCAN optical spectrum in VASP, 4 runs (99 to 100 atoms): 743 to 1,320 s each on 16 vCPUs (AMD EPYC, Intel Xeon)."]}